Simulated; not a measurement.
{"formula": "SrCo2Zn9", "space_group": "I4_1/amd", "property": "magnetocrystalline anisotropy and orbital moments", "method": {"name": "r²SCAN with spin–orbit coupling, in the projected form, by second variation, summed by tetrahedra, without the spins' canting", "program": "dft", "known_error": "On 20 ferromagnetic metals in our tests, given their measured structures and orders, it had the measured easy direction for 16 and the anisotropy constant within a factor of two for 10, but another order can reverse its sign. r²SCAN has no unique form for spins that can tilt. On 60 random magnets with small cells, in the DFT code but with smearing, older PAW data and coarser k-meshes, the spin–orbit part in its multicollinear form, which we trust less, differed from the projected form's by a median of 21%, and had the other sign for 6."}, "notes": ["In the calculated order, spins are opposed in all of the Co–Co pairs at 4.06 Å and in none at 5.23 Å. The real crystal's pattern can be another.", "The anisotropy is for 0 K, and includes the dipolar energy. We haven't tested the orbital moments against measurements.", "The remaining notes are on the crystal's structure and ground state.", "r²SCAN puts the magnetic metals Cr, Fe and Co too low in energy beside many of their compounds, so one that has been made can seem unstable, most of all where that element is among its competing phases.", "r²SCAN can give a metal moments that are too large, or that the real one lacks, and can choose the wrong order."], "structure": {"origin_choice": 2, "cell": {"a": 10.456, "c": 6.761}, "sites": [["Sr", "4a", 0, 0.75, 0.125], ["Co", "8d", 0, 0, 0.5], ["Zn", "4b", 0, 0.25, 0.375], ["Zn", "32i", 0.123, 0.0435, 0.1934]], "relaxed_in": "r²SCAN", "starting_structure": "a calculated one from the Alexandria database"}, "values": {"anisotropy_constant_MJ_per_m3": 0.0054, "anisotropy_energy_meV_per_magnetic_atom": 0.0031, "easy_axis": "c", "direction_is_clear_of_the_k_point_error": false, "orbital_moments_μB": {"spins along c": {"Co": 0.087}, "spins along a": {"Co": 0.088}}}, "ground_state": {"method": "r²SCAN", "program": "dft", "energy_above_hull_meV_per_atom": 65, "magnetic_order": "antiferromagnetic"}, "notes_on_the_results": {"notes": ["Spin–orbit coupling is added to the collinear state by second variation. In r²SCAN the spin moments within atomic spheres are Co ±1.56 μB.", "The easy axis comes out as c. Spins at right angles to it, along a, cost 0.0031 meV per magnetic atom more, so K = 0.0054 MJ/m³, to within about 0.0113 from the k-points and how they are summed. K is too near its error, so which direction is easier isn't settled.", "In meV per magnetic atom, the energy along a less that along c is made of +0.0104 from spin–orbit coupling in second variation with smearing, −0.0092 from removing the smearing and +0.0019 from the dipolar fields between the atoms (without a sample's shape). Half the change in each element's spin–orbit energy is Sr +0.0050, Co +0.0087, Zn −0.0023. That splits what two elements cause together equally between them, and would add up to the first part if second order were exact. The shares leave out what removing the smearing adds, so they are at best a rough guide to which element causes the anisotropy.", "Orbital moments are means over a site's atoms, projected on orthogonalised (Löwdin) atomic orbitals, in second variation, and positive where parallel to the atom's spin.", "The dipolar part is summed over the spin density of the run without spin–orbit coupling. It leaves out each atom's field on itself, taking an atom to be all the points that lie nearest to it. With touching spheres as the atoms, it would be +0.0024 meV per magnetic atom, in place of +0.0019.", "In its projected form, r²SCAN sees the spin density only along the direction that is being tested, so a tilt of the spins away from that direction has no exchange field. Symmetry lets the spins cant when they lie along some of these directions. The projected form leaves out the energy of that canting, which can exceed the whole anisotropy, and reverse its sign.", "The finest k-mesh has 1,728 points. The directions' energies are summed on it by tetrahedra, which have no smearing but converge more slowly with the k-mesh. The density, the spin and orbital moments and the elements' shares have a Gaussian smearing of 0.1 eV. The PAW data and the cutoff, of 561 eV, are the defaults of the DFT code."]}, "run_times": {"this_property": ["r²SCAN single point (24 atoms, 6×6×6 k-mesh, spin-polarised): 1.8 min on 16 vCPUs (Intel Xeon).", "NumPy and SciPy, dipolar sum over the spin density: 16 s on 16 vCPUs (Intel Xeon).", "r²SCAN single point with force-theorem magnetic anisotropy, continued from the converged state (24 atoms, 6×6×6 k-mesh, 12×12×12 k-mesh for the non-self-consistent bands, spin-polarised): 14 min on 16 vCPUs (Intel Xeon).", "Together these used 4.3 vCPU-hours."]}}